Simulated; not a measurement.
{"property": "core-level binding energies and their shifts (XPS)", "surface": "GaAs(110), with one OH on each top Ga and one H on each top As", "species": "What this step leaves on the surface.", "step": "First ligand exchange, on GaAs(110), with one OH on each top Ga and one H on each top As: InMe₃ binds at O–H and loses Me as CH₄", "equation": "O–H* + InMe₃ → O–InMe₂* + CH₄", "notation": "A star marks what is bound to the surface. Me is methyl.", "molecules": ["InMe₃, trimethylindium (TMIn)", "CH₄, methane"], "structure_from": "r²SCAN+rVV10 in our DFT code relaxed it, after a search with a learned potential. In that functional the step's energy is -1.76 eV, where a negative one is downhill. That doesn't show that the step occurs, and the product may have lower forms.", "series": ["Core levels after a step on several surfaces: InMe₃ binds at X–H and loses Me as CH₄, changing the surface", "Core levels after a step on GaAs(110), with one OH on each top Ga and one H on each top As: MMe₃ binds at O–H and loses Me as CH₄, changing the central atom M"], "slab": "The slab was cut from the bulk crystal, with 5 atomic layers and the same ending on its back. That and the lowest 2 atomic layers are held. The best arrangements from annealing with the learned potential PET-MAD-S were at most 0.01 eV lower in DFT. Here its cell has 30 Ga, 30 As, 12 O, 29 H, In and 2 C in all, on 1.35 nm², which makes 0.74 of the added species per nm². The clean face is metastable, as a rearranged form of a slab of 96 atoms lies about 0.8 eV lower in r²SCAN+rVV10.", "definition": "A binding energy is the energy that takes one electron out of that atom's core shell, with the other electrons relaxed and the nuclei held, as in the main line of an X-ray photoelectron spectrum (XPS). It counts from the clean face's vacuum level, with the substrate's own lines held where they are on the clean face, as spectra are aligned in practice. A measured spectrum counts from the sample's Fermi level, and so lies several eV lower, so it's the distances between the lines here, the substrate's included, that compare with one. A shift is this line less the other, so that a positive one is a higher binding energy. Its initial-state part is the change in the depth of the shell's Kohn–Sham level without a hole, and its final-state part is the rest, which is negative where the hole is better screened. Satellites, multiplets and vibrations are left out.", "method": "Plane-wave PAW DFT in VASP 6.6.1, in r²SCAN, HSE06 and PBEsol, all on that one structure, with a cutoff of 450 eV, real-space projectors, Gaussian smearing of 0.05 eV, a shifted 2×2 mesh, and the Coulomb kernel cut off across the vacuum. The PAW files are Ga_d, As_GW, O, H, In_d and C. Each energy is the difference of two self-consistent total energies, with and without the hole (ΔSCF). The hole is spherical and has no spin, and the rest of the core is frozen. The runs have no spin. The electron leaves the slab. Our own classical correction turns the thin slab, with a hole in every cell, into a thick solid with one hole. It treats the hole as a charge in a layered dielectric (after Komsa and Pasquarello, Phys. Rev. Lett. 110, 095505, 2013), whose permittivity is the slab's own answer to a field in r²SCAN. With a hole the bands' fillings are held, with few or no empty bands, so VASP's warnings of too few bands and of their order are expected. The energy is minimised until a step gains under 3 meV, or for at most 16 steps (twice, if those still gain over 30), in PBEsol from the ground state's orbitals, and then in each other functional from the last one's. That aims at the state which grows out of the ground state, though where the hole pulls an empty level down, electrons can drift into it. HSE06 took one point of that mesh, plus r²SCAN's change from there to the whole mesh. Charges are Bader's, from critic2, and count the hole's own. They're only a rough guide to a shift, since a hole makes its atom's basin swell, and the border between two atoms of one element moves easily. So a species' gain of Bader electrons overstates what the hole draws from the slab, most of all where its atom is bonded to the surface. A bond here is a distance within about 0.4 Å of the sum of two covalent radii.", "scale": "The calculation gives only differences, so each functional is made to match one measured line of each element, which no shift depends on: In 3d5/2 at 443.9 eV from the Fermi level in indium (as given by the X-Ray Data Booklet), with HSE06 made to match r²SCAN on InMe3 gas instead; C 1s at 290.84 eV in CH4 gas (as given by Wang and Chong, 2025); O 1s at 539.9 eV in H2O gas (as given by Ozaki et al., 2016); As 3d5/2 at 41.7 eV from the Fermi level in arsenic (as given by the X-Ray Data Booklet), with HSE06 made to match r²SCAN on AsH3 gas instead; Ga 2p3/2 at 1116.4 eV from the Fermi level in gallium (as given by the X-Ray Data Booklet), with HSE06 made to match r²SCAN on GaMe3 gas instead. ", "known_errors": "Our lab check was on bare and ended faces of Si, Ge, diamond and SiC, small organic molecules on Si and Ge, and bare III–V faces. r²SCAN missed 31 measured shifts between two lines of one element in one sample by 0.12 eV on average, or 25% of their mean size (HSE06 by 0.12 eV and PBEsol by 0.14 eV), and by 0.6 at most, and had the right sign in 24 of the 25 of 0.2 eV or more. It missed 6 distances between lines of unlike elements by 0.17 eV on average, or 0.06% (HSE06 by 0.16 eV and PBEsol by 0.24 eV), and by 0.3 at most. In a change of those from one species or surface to another it missed by 0.23 eV, or 25% of the changes' mean size. That met our own marks. It had no case like this one, with such a species on this sort of substrate, so these values' errors may be larger. The scale of In, As and Ga is set in a metallic crystal, and carries over to other materials less well. On such scales r²SCAN's binding energies of gases were off from measurements by -0.1 to +0.1 eV for Sn, -1.2 to -0.3 eV for Ti, -1.1 to -0.3 eV for Cr, +0.3 to +0.4 eV for Fe and +0.2 to +0.9 eV for Co (at most 0.3%), and no other element was tested. A distance between such a line and another element's has that error too, and shifts between like compounds should be surer. On the molecules by which we chose the PAW files, r²SCAN's shifts differed on average from those of all-electron PySCF, whose whole core relaxes, by 0.04 eV for In (2%; 3 molecules; 0.08 eV in the final-state part alone), 0.05 eV for C (1%; 10 molecules; 0.03 eV in the final-state part alone), 0.03 eV for O (2%; 8 molecules; 0.05 eV in the final-state part alone), 0.07 eV for As (3%; 3 molecules; 0.03 eV in the final-state part alone) and 0.04 eV for Ga (2%; 4 molecules; 0.29 eV in the final-state part alone). In tests on a few insulators and semiconductors, a line moved by 0.03 eV on average and 0.16 at most with the holes twice as far apart, at the same coverage (21 holes, in PBEsol); by 0.03 eV on average and 0.10 at most with a thicker slab (9 holes, in PBEsol); by 0.01 eV on average and 0.08 at most with a finer k-mesh (15 holes, in PBEsol); by 0.03 eV on average and 0.13 at most with a cutoff of 600 eV and exact projectors (9 holes, in r²SCAN). Between our thin slabs of one compound, the distance of the substrate's own lines from each other varies by up to about 0.4 eV (0.7 in SrTiO₃). No shift of a surface species from a free molecule was checked against measurements, and such a one also has the error of the face's vacuum level. The lines are for this coverage, and include the field of the species in the other cells. In three PBEsol tests outside metals, a quarter of the coverage moved a line by 0.14 to 0.37 eV, or 14 to 27% of the species' change to the vacuum level. A line also depends on its structure: bonds 0.02 Å shorter moved one molecule's Hf 4f by 0.22 eV.", "substrate": {"about": "Its own lines are of a hole on one atom near the clean slab's middle, which is only 5 Å under its outermost atoms, moved by their initial-state shifts to the mean of that element's atoms there.", "binding_energy_eV": {"Ga 2p3/2": {"r²SCAN": 1121.82, "HSE06": 1121.91, "PBEsol": 1121.65}, "As 3d5/2": {"r²SCAN": 45.8, "HSE06": 45.9, "PBEsol": 45.85}}, "electronic_permittivity_in_the_slab's_middle_in_r²SCAN": 10.3, "change_of_the_vacuum_level_from_the_clean_face's_in_r²SCAN_eV": -0.09}, "lines": [{"line": "In 3d5/2", "atom": "In1", "which_is": "In in C2H6In, bonded to 2 C, and to 2 O of the surface", "atoms_like_it_with_itself": 1, "bond_lengths_ang": {"C": [2.16, 2.16], "surface O": [2.08, 2.32]}, "height_over_the_clean_face's_outermost_heavy_atom_ang": 1.4, "binding_energy_eV": {"r²SCAN": 448.84, "HSE06": 448.85, "PBEsol": 448.81}, "shifts": [{"from": "free InMe3's In bonded to 3 C", "eV": {"r²SCAN": -1.65, "HSE06": -1.64, "PBEsol": -1.7}, "initial-state_part_in_r²SCAN_eV": -0.24, "final-state_part_in_r²SCAN_eV": -1.41}], "in_r²SCAN": {"bader_charge_without_and_with_the_hole_e": [1.43, 1.83], "species'_gain_of_bader_electrons_with_the_hole": 0.24, "correction_for_the_hole's_images_already_included_eV": 2.75}}, {"line": "C 1s", "atom": "C2", "which_is": "C in C2H6In, bonded to 3 H and In", "atoms_like_it_with_itself": 2, "bond_lengths_ang": {"H": [1.09, 1.09, 1.09], "In": [2.16]}, "height_over_the_clean_face's_outermost_heavy_atom_ang": 2.2, "binding_energy_eV": {"r²SCAN": 288.22, "HSE06": 288.27, "PBEsol": 288.31}, "shifts": [{"from": "free InMe3's C bonded to 3 H and In", "eV": {"r²SCAN": -1.13, "HSE06": -1.12, "PBEsol": -1.16}, "initial-state_part_in_r²SCAN_eV": 0.13, "final-state_part_in_r²SCAN_eV": -1.26}], "in_r²SCAN": {"bader_charge_without_and_with_the_hole_e": [-0.41, -1.19], "species'_gain_of_bader_electrons_with_the_hole": 0.15, "correction_for_the_hole's_images_already_included_eV": 2.89}}, {"line": "O 1s", "atom": "O3", "which_is": "surface O bonded to H and Ga, and to In of the species", "atoms_like_it_with_itself": 1, "bond_lengths_ang": {"H": [0.96], "Ga": [1.87], "species In": [2.32]}, "height_over_the_clean_face's_outermost_heavy_atom_ang": 0.0, "binding_energy_eV": {"r²SCAN": 536.57, "HSE06": 536.56, "PBEsol": 536.53}, "in_r²SCAN": {"bader_charge_without_and_with_the_hole_e": [-1.35, -0.85], "correction_for_the_hole's_images_already_included_eV": 2.49}}, {"line": "O 1s", "atom": "O4", "which_is": "surface O bonded to Ga, and to In of the species", "atoms_like_it_with_itself": 1, "bond_lengths_ang": {"Ga": [1.76], "species In": [2.08]}, "height_over_the_clean_face's_outermost_heavy_atom_ang": 0.0, "binding_energy_eV": {"r²SCAN": 533.53, "HSE06": 533.47, "PBEsol": 533.71}, "in_r²SCAN": {"bader_charge_without_and_with_the_hole_e": [-1.24, -0.77], "correction_for_the_hole's_images_already_included_eV": 2.47}}], "agreement_of_the_functionals": {"shifts_whose_sign_they_agree_on": 2, "shifts_whose_sign_they_disagree_on": 0, "their_mean_span": "0.05 eV, or 3% of the shifts' mean size"}, "clean_face's_top_atoms'_binding_energies_in_r²SCAN_eV": ["O bonded to H and Ga, 0.0 Å deep: 535.69"], "structure": {"about": "In Å, with z along the outward normal. The atoms with lines are numbered, and the rest of the species and the slab's nearest atoms follow.", "cell_ang": [[11.98, 0.0, 0.0], [0.0, 11.295, 0.0], [0.0, 0.0, 25.0]], "atoms": ["In1 0.00 0.00 0.00", "C2 -0.04 2.03 0.74", "O3 -1.86 0.07 -1.40", "O4 1.49 -0.21 -1.43", "C -0.35 -1.96 0.85", "H 0.48 -2.62 0.60", "H -1.27 -2.39 0.45", "H -0.44 -1.91 1.94", "H 0.04 2.05 1.82", "H 0.80 2.60 0.32", "H -0.97 2.52 0.44", "H -2.68 -0.27 -1.03", "Ga 1.78 0.91 -2.76", "Ga -2.08 1.10 -2.94", "H -0.05 -2.34 -1.81", "H -0.16 3.40 -1.85", "H 3.82 -2.35 -1.77", "H -1.46 5.50 -0.90", "H -4.17 -2.34 -1.78", "As -0.10 2.48 -3.03", "As 1.86 -0.34 -4.89", "O 1.74 5.51 -1.45", "As -2.12 -0.36 -4.90"]}, "run_times": ["the ground state of a slab in VASP, in PBEsol and then r²SCAN, with its answer to a field (104 atoms): 940 s on 16 vCPUs (Intel Xeon).", "the ground state of a slab in VASP, in PBEsol and then r²SCAN and then HSE06 (104 atoms): 1,619 s on 16 vCPUs (Intel Xeon).", "a core hole of a slab in VASP, in PBEsol and then r²SCAN, 4 runs (104 atoms): 630 to 932 s each on 16 vCPUs (AMD EPYC, Intel Xeon).", "a core hole of a slab in VASP, in PBEsol and then r²SCAN and then HSE06, 4 runs (104 atoms): 987 to 1,375 s each on 16 vCPUs (AMD EPYC, Intel Xeon)."]}